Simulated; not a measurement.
{"formula": "NiP2", "space_group": "C2/c", "property": "relaxed structure and ground state", "method": {"name": "vdW-DF2", "program": "VASP 6.6.1", "in_general": "The crystal is relaxed with density functional theory in VASP, a plane-wave PAW code, using vdW-DF2, a nonlocal van der Waals functional, with spin. DFT starts from a learned potential's guess (PET-MAD or PET-OMat) where that lies near the starting structure, and from the starting structure too where the guess goes far. A few collinear magnetic orders are tried wherever a moment survives, and the relaxation keeps the starting symmetry unless such an order lowers it. All this is at 0 K, for perfectly ordered crystals, without zero-point energy, spin–orbit coupling or a Hubbard U. VASP gives the energies, forces and stresses, and our own optimiser moves the atoms and the cell, with the stress corrected for the finite cutoff."}, "values": {"volume_Å3_per_atom": 16.57, "density_g_per_cm3": 4.03, "formation_energy_eV_per_atom": -0.302, "band_gap_eV": 0.6, "least_direct_gap_eV": 0.71, "magnetic_order": "none"}, "structure": {"cell": {"a": 6.858, "b": 5.736, "c": 5.774, "beta": 118.94}, "sites": [["Ni", "4c", 0.25, 0.25, 0], ["P", "8f", 0.1892, 0.1176, 0.3311]], "relaxed_in": "vdW-DF2", "starting_structure": "a measured one from the Crystallography Open Database", "before_relaxation": {"space_group": "C2/c", "cell": {"a": 6.352, "b": 5.604, "c": 5.621, "beta": 119.62}, "sites": [["Ni", "4c", 0.25, 0.25, 0], ["P", "8f", 0.1995, 0.1153, 0.3361]]}}, "measured": ["Measured at an unlisted temperature: a = 6.352 Å, b = 5.604 Å, c = 5.621 Å and β = 119.62° (Kristallografiya 45, 974, 2000; COD 1526196). The relaxed volume is 14.3% larger. In the measured cell, the relaxed fractional coordinates put every atom within 0.06 Å of its measured place."], "notes_on_the_results": {"notes": ["Relaxed NiP₂: space group C2/c, 6 atoms in the primitive cell, 16.57 Å³ per atom, 4.03 g/cm³", "Neighbours: Ni has 4 P at 2.28 Å [NiP₄ square]. P has 2 Ni at 2.28 Å and 2 P at 2.29 Å. The shortest Ni–Ni distance is 3.24 Å.", "Formation energy: −0.302 eV per atom, from ferromagnetic fcc Ni (space group Fm-3m) and black P (space group Cmce; measured enthalpies start from red P or else from white P, which lies higher).", "Magnetism: no moments survive from a start with parallel spins.", "Band gap (vdW-DF2): 0.60 eV, indirect, from a point near k = (0.44, 0.22, −0.43) to a point near k = (0.21, 0, 0.11). The least direct gap is 0.71 eV, at a point near k = (0.51, 0, −0.63). Here k is in the reciprocal axes of the conventional cell."]}, "run_times": {"this_calculation": ["VASP, vdW-DF2 single point, 3 runs (6 atoms): from 24 s (48 k-points, spin-polarised, light settings) to 63 s (216 k-points) on 16 vCPUs (AMD EPYC), summing to 2.2 min.", "The learned potential PET-OMat, finite-difference Hessian to precondition DFT's relaxation (6 atoms): 5 s on 4 vCPUs (AMD EPYC).", "VASP, vdW-DF2 relaxation (6 atoms, 96 k-points, 4 steps): 82 s on 16 vCPUs (AMD EPYC).", "VASP, vdW-DF2 single point with band energies (6 atoms, 216 k-points, bands at 418 k-points): 1.8 min on 16 vCPUs (AMD EPYC).", "Together these used 87 vCPU-minutes."]}}